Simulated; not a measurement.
{"series": "Core levels after a step on hydroxylated α-Al₂O₃(0001), with 15.3 bridging OH per nm²: a precursor of Zr binds at O–H and loses NMe₂ as HNMe₂", "what_changes": "the rest of the precursor", "about": "These values are gathered from the members' own records, and the series may have further members that aren't given here. A pair of members is compared in the methods that have both. The methods disagree on it if two put it in opposite orders, each by more than any stated margin, and it's otherwise too close to tell if one is within that margin. Signs are counted likewise. A percentage is null where the mean size is within the margin. Agreement between methods doesn't show that they're right.", "quantities": [{"quantity": "Zr 3d5/2 binding energy from the clean face's vacuum level, in eV", "methods_and_checks": ["Plane-wave PAW DFT in VASP 6.6.1, as the difference of total energies with and without a core hole, corrected on a surface for the hole's periodic images. Each functional takes the same structure, which r²SCAN+rVV10 in our DFT code relaxed, mostly from a learned potential's proposal. Each element's binding energies are tied to one measured line, so the functionals' agreement on their size shows little, and it's their changes between members that test them. The runs have a frozen core, and on our test molecules r²SCAN's 2p shifts of Al, Si, P and S were on average 6 to 7% larger than all-electron PySCF's, by up to 0.6 eV, and some metals' were off by as large a share or more. A small shift whose initial- and final-state parts nearly cancel can be off by a larger one. A member with unlike atoms of an element gives the sort that its note names. Unless the quantity names an element, that atom can be of another element from one member to the next, as the one that binds comes first. Outside metals each face has its own zero, its vacuum level, so a change of binding energy between faces includes that of their potentials, and spectra wouldn't show it as it stands. Members can differ in their site and coverage, and their own records have the known errors."], "members": [{"member": "Zr(NMe₂)₄", "note": "3d5/2 of Zr in C6H18N3Zr, bonded to 3 N, and to 3 O of the surface; its sort is unchecked against measurements", "r²SCAN": 184.56, "HSE06": 184.56, "PBEsol": 184.24}, {"member": "ZrCp(NMe₂)₃", "note": "3d5/2 of Zr in C9H17N2Zr, bonded to 2 N and 5 C, and to 3 O of the surface; its sort is unchecked against measurements", "r²SCAN": 185.11, "HSE06": 185.09, "PBEsol": 184.79}], "agreement": {"margin": 0.1, "all methods": {"on_each_member's_sign": {"agree": 2, "disagree": 0}, "on_each_pair's_order": {"agree": 1, "disagree": 0}}, "HSE06 against r²SCAN": {"on_each_member's_sign": {"agree": 2, "disagree": 0}, "on_each_pair's_order": {"agree": 1, "disagree": 0}, "mean_difference": -0.01, "mean_absolute_difference_as_percent_of_the_mean_size": 0.0, "mean_absolute_difference_in_changes_between_members_as_percent_of_their_mean_size": 3.6}, "PBEsol against r²SCAN": {"on_each_member's_sign": {"agree": 2, "disagree": 0}, "on_each_pair's_order": {"agree": 1, "disagree": 0}, "mean_difference": -0.32, "mean_absolute_difference_as_percent_of_the_mean_size": 0.2, "mean_absolute_difference_in_changes_between_members_as_percent_of_their_mean_size": 0.0}}}, {"quantity": "N 1s binding energy from the clean face's vacuum level, in eV", "methods_and_checks": ["Plane-wave PAW DFT in VASP 6.6.1, as the difference of total energies with and without a core hole, corrected on a surface for the hole's periodic images. Each functional takes the same structure, which r²SCAN+rVV10 in our DFT code relaxed, mostly from a learned potential's proposal. Each element's binding energies are tied to one measured line, so the functionals' agreement on their size shows little, and it's their changes between members that test them. The runs have a frozen core, and on our test molecules r²SCAN's 2p shifts of Al, Si, P and S were on average 6 to 7% larger than all-electron PySCF's, by up to 0.6 eV, and some metals' were off by as large a share or more. A small shift whose initial- and final-state parts nearly cancel can be off by a larger one. A member with unlike atoms of an element gives the sort that its note names. Unless the quantity names an element, that atom can be of another element from one member to the next, as the one that binds comes first. Outside metals each face has its own zero, its vacuum level, so a change of binding energy between faces includes that of their potentials, and spectra wouldn't show it as it stands. Members can differ in their site and coverage, and their own records have the known errors."], "members": [{"member": "Zr(NMe₂)₄", "note": "1s of N in C6H18N3Zr, bonded to 2 C and Zr; its sort is unchecked against measurements", "r²SCAN": 401.38, "HSE06": 401.38, "PBEsol": 401.56}, {"member": "ZrCp(NMe₂)₃", "note": "1s of N in C9H17N2Zr, bonded to 2 C and Zr; its sort is unchecked against measurements", "r²SCAN": 401.2, "HSE06": 401.22, "PBEsol": 401.4}], "agreement": {"margin": 0.1, "all methods": {"on_each_member's_sign": {"agree": 2, "disagree": 0}, "on_each_pair's_order": {"agree": 1, "disagree": 0}}, "HSE06 against r²SCAN": {"on_each_member's_sign": {"agree": 2, "disagree": 0}, "on_each_pair's_order": {"agree": 1, "disagree": 0}, "mean_difference": 0.01, "mean_absolute_difference_as_percent_of_the_mean_size": 0.0, "mean_absolute_difference_in_changes_between_members_as_percent_of_their_mean_size": 11.1}, "PBEsol against r²SCAN": {"on_each_member's_sign": {"agree": 2, "disagree": 0}, "on_each_pair's_order": {"agree": 1, "disagree": 0}, "mean_difference": 0.19, "mean_absolute_difference_as_percent_of_the_mean_size": 0.0, "mean_absolute_difference_in_changes_between_members_as_percent_of_their_mean_size": 11.1}}}, {"quantity": "C 1s binding energy from the clean face's vacuum level, in eV", "methods_and_checks": ["Plane-wave PAW DFT in VASP 6.6.1, as the difference of total energies with and without a core hole, corrected on a surface for the hole's periodic images. Each functional takes the same structure, which r²SCAN+rVV10 in our DFT code relaxed, mostly from a learned potential's proposal. Each element's binding energies are tied to one measured line, so the functionals' agreement on their size shows little, and it's their changes between members that test them. The runs have a frozen core, and on our test molecules r²SCAN's 2p shifts of Al, Si, P and S were on average 6 to 7% larger than all-electron PySCF's, by up to 0.6 eV, and some metals' were off by as large a share or more. A small shift whose initial- and final-state parts nearly cancel can be off by a larger one. A member with unlike atoms of an element gives the sort that its note names. Unless the quantity names an element, that atom can be of another element from one member to the next, as the one that binds comes first. Outside metals each face has its own zero, its vacuum level, so a change of binding energy between faces includes that of their potentials, and spectra wouldn't show it as it stands. Members can differ in their site and coverage, and their own records have the known errors."], "members": [{"member": "Zr(NMe₂)₄", "note": "1s of C in C6H18N3Zr, bonded to 3 H and N; its sort is unchecked against measurements", "r²SCAN": 289.4, "HSE06": 289.39, "PBEsol": 289.39}, {"member": "ZrCp(NMe₂)₃", "note": "1s of C in C9H17N2Zr, bonded to H, 2 C and Zr; its sort is unchecked against measurements", "r²SCAN": 288.25, "HSE06": 288.34, "PBEsol": 288.31}], "agreement": {"margin": 0.1, "all methods": {"on_each_member's_sign": {"agree": 2, "disagree": 0}, "on_each_pair's_order": {"agree": 1, "disagree": 0}}, "HSE06 against r²SCAN": {"on_each_member's_sign": {"agree": 2, "disagree": 0}, "on_each_pair's_order": {"agree": 1, "disagree": 0}, "mean_difference": 0.04, "mean_absolute_difference_as_percent_of_the_mean_size": 0.0, "mean_absolute_difference_in_changes_between_members_as_percent_of_their_mean_size": 8.7}, "PBEsol against r²SCAN": {"on_each_member's_sign": {"agree": 2, "disagree": 0}, "on_each_pair's_order": {"agree": 1, "disagree": 0}, "mean_difference": 0.025, "mean_absolute_difference_as_percent_of_the_mean_size": 0.0, "mean_absolute_difference_in_changes_between_members_as_percent_of_their_mean_size": 6.1}}}, {"quantity": "shift from the substrate's own line, of a surface atom that the species has changed, in eV", "methods_and_checks": ["Plane-wave PAW DFT in VASP 6.6.1, as the difference of total energies with and without a core hole, corrected on a surface for the hole's periodic images. Each functional takes the same structure, which r²SCAN+rVV10 in our DFT code relaxed, mostly from a learned potential's proposal. Each element's binding energies are tied to one measured line, so the functionals' agreement on their size shows little, and it's their changes between members that test them. The runs have a frozen core, and on our test molecules r²SCAN's 2p shifts of Al, Si, P and S were on average 6 to 7% larger than all-electron PySCF's, by up to 0.6 eV, and some metals' were off by as large a share or more. A small shift whose initial- and final-state parts nearly cancel can be off by a larger one. A member with unlike atoms of an element gives the sort that its note names. Unless the quantity names an element, that atom can be of another element from one member to the next, as the one that binds comes first. Outside metals each face has its own zero, its vacuum level, so a change of binding energy between faces includes that of their potentials, and spectra wouldn't show it as it stands. Members can differ in their site and coverage, and their own records have the known errors."], "members": [{"member": "Zr(NMe₂)₄", "note": "1s of surface O bonded to 2 Al, and to Zr of the species; its sort is unchecked against measurements", "r²SCAN": -0.73, "HSE06": -0.69, "PBEsol": -0.7}, {"member": "ZrCp(NMe₂)₃", "note": "1s of surface O bonded to 2 Al, and to Zr of the species; its sort is unchecked against measurements", "r²SCAN": -0.88, "HSE06": -0.85, "PBEsol": -0.84}], "agreement": {"margin": 0.1, "all methods": {"on_each_member's_sign": {"agree": 2, "disagree": 0}, "on_each_pair's_order": {"agree": 1, "disagree": 0}}, "HSE06 against r²SCAN": {"on_each_member's_sign": {"agree": 2, "disagree": 0}, "on_each_pair's_order": {"agree": 1, "disagree": 0}, "mean_difference": 0.035, "mean_absolute_difference_as_percent_of_the_mean_size": 4.3, "mean_absolute_difference_in_changes_between_members_as_percent_of_their_mean_size": 6.7}, "PBEsol against r²SCAN": {"on_each_member's_sign": {"agree": 2, "disagree": 0}, "on_each_pair's_order": {"agree": 1, "disagree": 0}, "mean_difference": 0.035, "mean_absolute_difference_as_percent_of_the_mean_size": 4.3, "mean_absolute_difference_in_changes_between_members_as_percent_of_their_mean_size": 6.7}}}]}